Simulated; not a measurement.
{"formula": "In2O3", "space_group": "R-3c", "property": "electronic permittivity and Born charges", "method": {"name": "HSE06 perturbation theory, with the ions held, on the structure from r²SCAN", "program": "dft", "known_error": "In our tests of HSE06 on 19 crystals without moments, the electronic permittivity was typically 2% from the measured one, and at worst 35% too low."}, "notes": ["The indices and the reflectance, at normal incidence, hold well below the gap and above the vibrations, and the polarisability is by Clausius and Mossotti's relation. A single permittivity is a mean over directions, and the single index and the reflectance follow from the mean electronic permittivity. The principal indices are listed lowest first, and the birefringence is their spread.", "Tensors have x along a and y in the plane of a and b, and a Born tensor is that of the atom at its site's listed position, with a row for each direction of the field.", "The structure's stability wasn't tested in HSE06.", "The remaining notes are on the crystal's structure and ground state.", "The measured crystal that matches it was made under high pressure, and may be only metastable at normal pressure.", "A real form can lie above another if it is made at high pressure or temperature. DFT can also misrank two forms, as r²SCAN puts rutile above anatase, and hcp Co above bcc.", "The gap of an oxide of Zn, Cd, In or tetravalent Sn in r²SCAN is often half the real one."], "caution": "The crystal's structure or ground state is in some doubt; see the notes after the results.", "structure": {"cell": {"a": 5.508, "c": 14.559}, "sites": [["In", "12c", 0, 0, 0.1429], ["O", "18e", 0.2966, 0, 0.25]], "relaxed_in": "r²SCAN", "starting_structure": "a measured one from the Crystallography Open Database"}, "values": {"electronic_permittivity": 4.18, "refractive_index": 2.04, "principal_refractive_indices": [2.008, 2.061, 2.061], "birefringence": 0.053, "reflectance_below_the_gap": 0.118, "electronic_polarisability_Å3_per_formula_unit": 7.83, "electronic_permittivity_tensor": [[4.25, 0, 0], [0, 4.25, 0], [0, 0, 4.03]], "born_charges_e": [{"site": "In", "mean": 3.39, "tensor": [[3.43, 0.03, 0], [-0.03, 3.43, 0], [0, 0, 3.31]]}, {"site": "O", "mean": -2.26, "tensor": [[-2.4, 0, 0], [0, -2.17, 0.42], [0, 0.54, -2.2]]}]}, "measured": ["Measured on In2O3 (Ia-3): electronic permittivity 4.5.", "Measured on In2O3 (Ia-3): electronic permittivity 3.95.", "Measured on In2O3 (Ia-3): electronic permittivity 4.08 (single crystal).", "Measured on In2O3 (Ia-3): refractive index 2.043 (single crystal, at 800 nm).", "Measured on In2O3 (cubic, Ia-3): refractive index 2.093 (at 589 nm).", "Measured on In2O3 (Ia-3): refractive index 1.95 (at 1250 nm)."], "ground_state": {"method": "r²SCAN", "program": "dft", "energy_above_hull_meV_per_atom": 21, "magnetic_order": "none"}, "notes_on_the_results": {"notes": ["The remaining notes are on the crystal's structure and ground state.", "The crystal lies 21 meV per atom above another structure of this formula, a measured one (COD 2310009) in space group Ia-3."]}, "run_times": {"this_property": ["HSE06 single point (10 atoms, 50 k-points): 21 s on 16 vCPUs (Intel Xeon).", "HSE06 DFPT permittivity and Born charges with their ground state, 2 runs (10 atoms): 2.4 min (50 k-points) and 9.3 min (5×5×5 k-mesh, 6×6×6 k-mesh for the field's response in a reduced basis, 3×3×3 k-mesh for the exact exchange in that response) on 16 vCPUs.", "Together these used 3.2 vCPU-hours."]}}